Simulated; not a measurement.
{"fragment": "CH2C(CH2)O", "formula": "C3H4O", "face": "Ru(10-15)", "about": "Part of a network of reactions for the thermal atomic layer deposition of Ru on itself. The slab was cut from the crystal at rev-vdW-DF2's lattice (a = 2.711, c = 4.276 Å), and is 7.2 Å thick, with its lowest 50% of atoms held. It has narrow (0001) terraces, between steps of both close-packed sorts. In rev-vdW-DF2's tests of this slab with Cl, CO and an adatom, a finer k-mesh than the energies' moved an energy of adsorption by up to 0.01 eV (0.6%), a wider cell (where the site was the same) by 0.01 eV (0.6%), and more held layers by 0.13 eV (7.0%), where the percentages are of those energies' mean size.", "method": "Plane-wave PAW DFT. rev-vdW-DF2 made the structures and vibrations, from starts that learned potentials proposed, and r²SCAN+rVV10, optB88-vdW and RPBE are single points on those structures. optB88-vdW is close kin to rev-vdW-DF2, so their agreement shows little, and RPBE has no dispersion, so it binds large fragments too weakly. A star marks what is adsorbed. Each fragment is alone in its cell on a clean face, where a film that grows is crowded and rough. Energies are electronic, with no zero-point energy unless they say so. The slab is Ru80, with its lowest 40 atoms held, in a cell of 1.35 nm² by 22.5 Å, with a dipole correction. Its k-mesh is 2×2 shifted for structures and 3×3 for energies, which are extrapolated from a Gaussian smearing of 0.2 eV. Each energy had a search for lower electronic states. rev-vdW-DF2's also tested for a magnet, and the other methods have spin only where it found one. Free molecules and solids were relaxed in rev-vdW-DF2 too, in cells and meshes of their own, and each method has one cutoff for them and the slab. Atoms count as bonded within 1.22 times the sum of their covalent radii plus 0.1 Å, and hollows of different stacking aren't told apart. Wavenumbers are with the slab held still, so by the reduced mass the stretch of a bond to one of its atoms is too low, by up to about half where that atom is much the lighter.", "search": "The learned potential PET-MAD relaxed 112 starts, which were made by docking it at random sites. It then tried 64 changes to the lowest. Another learned potential relaxed 144 more starts. DFT relaxed 5 of the proposed structures.", "known_errors": ["Against 9 binding energies of H, O and small molecules on Ru, Rh and Ir, derived from measurements, the mean absolute error was 0.33 eV (29% of the mean size) in rev-vdW-DF2, 0.49 (43%) in r²SCAN+rVV10, 0.33 (29%) in optB88-vdW and 0.29 (25%) in RPBE. In rev-vdW-DF2, all of them were too strong. RPBE's error is mostly that of NH₃ and two alkanes, which it binds too weakly or not at all. In rev-vdW-DF2, 7 differences between them of over 0.2 eV (0.61 on average) were 25% off, and 100% had the right sign. So rev-vdW-DF2 missed our pass mark (0.2 eV and 25%, with differences under 50% off and 85% right in sign). Trends between faces are barely tested. No measured case had a halogen, a precursor or a large ligand, or was on Mo or a compound.", "A random 75 early fragments were searched again, about three times as hard and from another seed. In rev-vdW-DF2 that found a state over 0.1 eV lower (3% of a mean formation energy) in 6 of them, by at most 0.8 eV. The larger ones among them had had about 50 to 65 starts on PET-MAD, where later ones have 112."], "first_starts_that_became_something_else_on_PET-MAD": {"cyclo[C(O)CH2CH2]*": 1}, "formation_energy_eV": {"reaction": "3 CH4(g) + H2O(g) → CH2C(CH2)O* + 5 H2(g)", "rev-vdW-DF2": 1.56, "r²SCAN+rVV10": 1.72, "optB88-vdW": 1.53, "RPBE": 2.99, "range": "1.46 eV, 75% of their mean size (0.19 eV without RPBE)", "signs": "agree"}, "in_rev-vdW-DF2": {"bonded": "C to 1 Ru (×2); O to 1 Ru", "bonds_to_the_slab_Å": {"C1–Ru(s)": [2.19], "C5–Ru(s)": [2.14], "O8–Ru(s)": [1.99]}, "own_bonds_Å": {"C1–H2": 1.09, "C1–H3": 1.09, "C1–C4": 1.45, "C4–C5": 1.45, "C5–H6": 1.1, "C5–H7": 1.09, "C4–O8": 1.33}, "bader_charge_e": -0.64, "bader_charges_e": {"C1": -0.16, "H2": 0.04, "H3": 0.03, "C4": 0.58, "C5": -0.18, "H6": 0.05, "H7": 0.03, "O8": -1.04}, "work_function_eV": {"clean": 4.87, "with_it": 4.8}, "d_band_centre_of_the_bonded_atoms_when_clean_eV": -1.42, "largest_move_of_a_slab_atom_Å": 0.09, "wavenumbers_cm-1": "112 132 141 351 384 394 451 490 633 661 710 855 871 927 971 1001 1257 1282 1401 1410 2982 2993 3066 3072", "poses_and_their_eV_above_it_on_the_structures_mesh": [["C to 1 Ru (×2); O to 1 Ru", 0.0], ["C to 1 Ru (×3); O to 1 Ru", 0.12], ["C to 1 Ru (×2); C to 2 Ru; H to 1 Ru; O to 1 Ru", 0.26], ["C to 1 Ru (×3); O to 2 Ru", 0.29], ["C to 2 Ru (×2); C to 1 Ru; O to 1 Ru", 0.5]], "structure_Å": "C1 0.00 0.00 1.41; H2 0.59 -0.90 1.62; H3 0.51 0.93 1.67; C4 -1.39 -0.09 1.80; C5 -2.20 1.08 2.07; H6 -3.12 0.88 2.63; H7 -1.66 1.97 2.41; O8 -1.95 -1.29 1.90; Ru(s) -0.52 0.05 -0.72; Ru(s) -2.84 1.22 0.03; Ru(s) -2.55 -1.57 0.02"}, "run_times": ["a search for a fragment's poses with the learned potential PET-MAD (88 atoms): 736 s on 16 vCPUs (Intel Xeon).", "relaxations with a learned potential, and not DFT (88 atoms): 26 s on one shared H100.", "rev-vdW-DF2 relaxation of a slab, 6 runs (80 to 88 atoms): 45 to 316 s each on 16 vCPUs (AMD EPYC, Intel Xeon).", "rev-vdW-DF2 single point on a slab, with a search for lower electronic states, 3 runs (80 to 88 atoms): 29 to 407 s each on 16 vCPUs (AMD EPYC).", "r²SCAN+rVV10 single point on a slab, with a search for lower electronic states, 2 runs (80 to 88 atoms): 156 to 241 s each on 16 vCPUs (AMD EPYC).", "optB88-vdW single point on a slab, with a search for lower electronic states, 2 runs (80 to 88 atoms): 54 to 197 s each on 16 vCPUs (AMD EPYC, Intel Xeon).", "RPBE single point on a slab, with a search for lower electronic states, 2 runs (80 to 88 atoms): 37 to 52 s each on 16 vCPUs (AMD EPYC).", "rev-vdW-DF2 force constants of an adsorbate by finite differences in the DFT code, 2 runs (88 atoms): 488 to 918 s each on 16 vCPUs (AMD EPYC)."]}